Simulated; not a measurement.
{"material": "amorphous SiO₂/largely crystalline HfO₂ with an oxide layer of 50% Na and 50% Tc, at 10.9×10¹⁴ cations/cm²", "family": "thinner and thicker dipole layers between amorphous silica and largely crystalline hafnia", "design": {"dopant": "Na", "codopant": "Tc", "share": 50, "cations": 12}, "added_cations_1e14_per_cm2": {"Na": 5.44, "Tc": 5.44}, "method": "Learned potentials made this structure. NEP89 quenched the two films, and PET-MAD relaxed them, and then, with every mass set to 25 u, melted the middle of the stack at 5000 K, held it at 3200 K for 4.5 ps, cooled it to 1400 K in 9 ps and then to 100 K, and relaxed it. r²SCAN at 500 eV (PAW, Γ point, dipole correction) then relaxed it for up to 12 steps, towards 0.12 eV/Å. Atoms tagged 0 stayed where the potentials put them, and those tagged 2 moved as one body. The undoped stacks' and crystalline oxides' values were calculated beforehand in the DFT code, with the same PAW files. A threshold shift is the vacuum step of a blank, which is the same stack with a layer of HfO₂, less this stack's. In trials with Tc alone, at eight cations a cell, no chain of bonds joined the silica to the hafnia in 8 of 11 cells. The shift of such a cell is that of two separate faces with the oxide between them, and not of a bonded gate stack. The blank's layer has as many cations as this one. What HSE06 adds to the blank is taken from a blank with eight. No cell was tested for whether bonds still join the silica to the hafnia.", "check_against_measurements": "At this dose the method failed its check. With La, Al and Y, mean shifts from the blank were 0.37 V off, where predicting no shift gives 0.29, though the three came out in the measured order. From the stack with no layer, which wasn't the check's zero, they were 0.20 V off. The measured values were interpolated or scaled from other doses, and the other elements and quantities are unchecked at this one. No measured shift was compared for Na. No measured shift was compared for Tc.", "limits": "There is no silicon channel, gate metal or fixed charge, and the layer was put at the interface by hand. The potentials have no explicit long-range electrostatics. PET-MAD's energies favour large dipoles more than r²SCAN's do, so it probably exaggerates differences between layers. The slab's free faces can set its gap. The melt's height is fixed by an assumed volume for each oxide, which the added thickness mostly repeats.", "note": "This is one small glass. Its step scatters from glass to glass by 0.6 to 1.2 V, depending on the layer, so only the mean of many is a prediction. A state's shares are as the DFT code divides it among the atoms, and another division would give other shares.", "zero_of_the_shifts": "The blank only adds HfO₂ to HfO₂, which should shift nothing, yet its vacuum step lies 0.41 ± 0.05 V from that of the stack with no layer, for an unknown cause. So the zero of these shifts is unsure by about that much, and those from the blank were mostly more negative than the measured ones.", "left_out_of_the_mean_because": "the gap was under 0.2 eV", "r2SCAN": {"vacuum_step_hafnia_less_silica_eV": -1.79, "slab_gap_eV": 0.036, "highest_filled_state_shares": {"Si": 0.05, "O": 0.94, "Hf": 0.0, "Tc": 0.0, "Na": 0.01}, "lowest_empty_state_shares": {"Si": 0.0, "O": 0.44, "Hf": 0.03, "Tc": 0.53, "Na": 0.01}, "threshold_shift_V": 0.266, "largest_force_left_eV_per_angstrom": 0.668, "dopants": {"Na": {"effective_coordination_number": 4.23, "oxygen_bond_angstrom": 2.363, "share_of_its_oxygens_on_Si": 0.23, "share_of_its_oxygens_on_Hf": 0.31}, "Tc": {"effective_coordination_number": 4.04, "oxygen_bond_angstrom": 1.727, "share_of_its_oxygens_on_Si": 0.04, "share_of_its_oxygens_on_Hf": 0.36}}, "Si_O_Si_bridges": 46, "oxygens_on_one_Si": 4, "O_O_bonds": 0}, "structure_from_the_learned_potentials": {"cell_angstrom": [10.5, 10.5, 32.0], "elements": "Si O O O O O O O O O Si Si O Si O O O O O Si O O Si Si Si O O Si O O O O O Si Si Si Si O O O Si O Si O O Si O Si O O O O O O O Si Si O O Si O Si Si O O Si O O O O O Si Hf Hf O Hf Hf O O O Hf O Hf O O O O O O O O O O O Hf Hf O O O O O O O O O O O Hf O O O Hf O Hf Hf O Hf O O Hf O Hf Hf O O Hf O O Hf O O Hf Hf O Hf O O O Hf O Hf O O Hf O O O Tc O O O O O O Na Na Na O O O Na Tc O Na O O O Na O Tc O O O Tc O O O Tc Tc O", "tags": "010010000000111110100001100110100011110101010110101010110010011000011110111212122212222222211122112221121221121212111212122211122111212111121221111111111111111111111111111111111111", "positions_angstrom": [[1.001, 0.464, 6.187], [0.883, 9.325, 9.9], [0.733, 9.462, 5.56], [10.414, 1.648, 5.846], [2.792, 9.041, 11.835], [9.079, 9.995, 8.524], [3.467, 5.588, 7.399], [7.79, 6.24, 5.199], [2.524, 7.428, 5.574], [0.857, 7.606, 7.512], [3.625, 1.691, 6.651], [9.263, 5.832, 5.782], [9.762, 2.298, 12.087], [4.321, 9.509, 11.617], [7.26, 1.317, 12.422], [8.932, 7.084, 20.617], [7.22, 6.507, 11.594], [1.061, 4.887, 7.749], [0.717, 0.096, 12.196], [0.24, 6.236, 8.142], [2.949, 3.075, 7.137], [9.174, 3.035, 7.878], [0.988, 7.881, 5.909], [8.161, 5.225, 11.269], [3.412, 3.006, 10.736], [4.939, 6.402, 5.251], [7.831, 2.153, 5.821], [0.541, 1.54, 11.412], [9.63, 5.592, 11.789], [4.55, 7.909, 7.331], [4.514, 1.947, 10.032], [6.599, 3.22, 7.878], [0.977, 0.293, 7.793], [2.572, 4.368, 8.012], [8.167, 2.436, 11.69], [0.066, 10.423, 9.034], [0.5, 6.355, 11.338], [7.424, 8.939, 10.372], [10.41, 6.859, 5.189], [5.317, 8.248, 11.941], [3.802, 6.824, 6.366], [7.906, 2.301, 10.083], [9.294, 2.764, 6.255], [8.043, 4.808, 9.67], [5.089, 1.95, 5.983], [6.454, 7.728, 10.893], [2.882, 4.002, 9.539], [7.906, 3.385, 8.856], [2.021, 2.208, 11.329], [3.947, 0.714, 7.884], [4.75, 0.26, 12.551], [9.305, 6.053, 7.406], [10.491, 1.255, 9.923], [6.349, 5.993, 7.361], [0.232, 6.478, 9.716], [5.99, 0.954, 13.378], [7.565, 9.588, 8.855], [6.233, 4.165, 5.424], [0.37, 7.93, 12.009], [6.339, 5.727, 5.754], [6.504, 0.295, 8.629], [4.936, 0.646, 9.153], [1.208, 9.212, 11.481], [2.498, 0.951, 5.739], [7.126, 8.416, 7.836], [6.422, 2.822, 6.292], [9.533, 4.225, 5.529], [1.837, 5.769, 11.837], [5.649, 7.118, 9.628], [4.098, 3.69, 11.955], [4.543, 9.855, 10.058], [5.906, 7.376, 8.066], [1.508, 2.955, 22.733], [8.685, 8.091, 22.732], [6.689, 5.663, 16.281], [8.709, 6.968, 26.382], [6.167, 0.037, 21.58], [1.705, 8.222, 24.798], [3.456, 9.095, 23.203], [1.708, 0.248, 24.992], [3.458, 9.634, 25.281], [5.208, 8.222, 24.8], [3.295, 5.483, 20.917], [10.461, 5.818, 26.806], [3.458, 3.011, 26.753], [8.708, 5.496, 24.996], [10.458, 8.258, 26.754], [5.206, 2.972, 24.796], [6.954, 3.01, 26.752], [6.957, 8.261, 26.757], [3.459, 0.571, 26.806], [10.377, 4.682, 19.233], [3.386, 3.816, 23.163], [9.205, 6.298, 17.424], [3.458, 4.383, 25.281], [10.458, 9.633, 25.284], [2.943, 9.886, 15.155], [7.115, 6.947, 22.823], [10.459, 3.01, 26.751], [6.957, 0.571, 26.811], [1.708, 2.973, 24.796], [7.058, 9.632, 23.13], [10.292, 1.713, 22.841], [3.459, 5.82, 26.809], [1.598, 4.219, 21.189], [8.707, 8.222, 24.8], [5.21, 0.247, 24.992], [5.086, 8.444, 19.308], [4.225, 3.407, 20.547], [5.207, 5.497, 24.993], [6.988, 4.04, 23.222], [6.958, 9.633, 25.286], [5.389, 8.506, 21.316], [1.71, 6.968, 26.38], [5.23, 3.346, 22.482], [8.899, 9.501, 21.11], [8.61, 2.93, 22.618], [8.707, 0.246, 24.997], [4.576, 10.436, 19.828], [5.209, 1.718, 26.38], [9.384, 8.867, 18.359], [8.708, 1.719, 26.381], [5.208, 6.968, 26.382], [6.956, 5.822, 26.806], [4.052, 6.792, 19.593], [10.467, 5.514, 21.364], [10.488, 9.5, 23.159], [10.459, 0.571, 26.807], [1.709, 1.72, 26.38], [5.51, 2.023, 14.396], [10.444, 4.259, 23.138], [1.764, 8.133, 22.53], [6.957, 4.384, 25.281], [1.47, 9.396, 21.008], [10.459, 4.384, 25.281], [7.166, 1.791, 21.826], [4.662, 1.331, 22.078], [10.394, 6.948, 22.796], [5.118, 7.346, 22.879], [1.711, 5.498, 24.99], [0.11, 0.196, 21.497], [3.454, 8.262, 26.752], [8.707, 2.972, 24.798], [3.527, 1.527, 20.336], [7.476, 0.877, 16.616], [5.166, 5.39, 21.848], [7.156, 8.647, 16.585], [8.312, 8.493, 19.57], [4.223, 8.7, 17.391], [9.704, 1.769, 20.209], [8.849, 4.114, 15.711], [1.512, 6.681, 20.726], [2.246, 2.793, 15.734], [2.214, 4.682, 17.78], [0.005, 8.074, 14.281], [6.624, 3.115, 15.979], [7.067, 5.578, 20.577], [1.716, 7.73, 16.338], [10.288, 2.514, 17.716], [7.921, 3.415, 18.592], [0.903, 6.611, 18.296], [3.242, 8.426, 15.941], [4.554, 3.48, 17.022], [3.921, 5.852, 12.35], [6.962, 9.783, 19.671], [3.193, 6.611, 22.617], [6.892, 7.431, 19.069], [3.394, 2.474, 13.67], [9.284, 9.793, 15.24], [2.9, 3.221, 17.235], [6.621, 10.103, 14.227], [8.843, 4.188, 21.109], [7.688, 3.927, 12.125], [8.377, 5.723, 16.032], [2.698, 1.938, 18.447], [4.019, 7.396, 14.85], [1.864, 1.454, 21.394], [7.657, 9.978, 15.685], [9.529, 3.15, 19.073], [8.776, 6.734, 14.7]]}, "structure_after_r2SCAN": {"cell_angstrom": [10.5, 10.5, 32.0], "elements": "Si O O O O O O O O O Si Si O Si O O O O O Si O O Si Si Si O O Si O O O O O Si Si Si Si O O O Si O Si O O Si O Si O O O O O O O Si Si O O Si O Si Si O O Si O O O O O Si Hf Hf O Hf Hf O O O Hf O Hf O O O O O O O O O O O Hf Hf O O O O O O O O O O O Hf O O O Hf O Hf Hf O Hf O O Hf O Hf Hf O O Hf O O Hf O O Hf Hf O Hf O O O Hf O Hf O O Hf O O O Tc O O O O O O Na Na Na O O O Na Tc O Na O O O Na O Tc O O O Tc O O O Tc Tc O", "tags": "010010000000111110100001100110100011110101010110101010110010011000011110111212122212222222211122112221121221121212111212122211122111212111121221111111111111111111111111111111111111", "positions_angstrom": [[1.001, 0.464, 6.187], [0.86, 9.326, 9.916], [0.733, 9.462, 5.56], [10.414, 1.648, 5.846], [2.773, 9.038, 11.818], [9.079, 9.995, 8.524], [3.467, 5.588, 7.399], [7.79, 6.24, 5.199], [2.524, 7.428, 5.574], [0.857, 7.606, 7.512], [3.625, 1.691, 6.651], [9.263, 5.832, 5.782], [9.759, 2.316, 12.076], [4.308, 9.479, 11.594], [7.266, 1.306, 12.416], [8.505, 6.107, 20.477], [7.217, 6.505, 11.595], [1.061, 4.887, 7.749], [0.703, 0.111, 12.196], [0.24, 6.236, 8.142], [2.949, 3.075, 7.137], [9.174, 3.035, 7.878], [0.988, 7.881, 5.909], [8.151, 5.22, 11.274], [3.398, 2.982, 10.724], [4.939, 6.402, 5.251], [7.831, 2.153, 5.821], [0.528, 1.543, 11.403], [9.619, 5.618, 11.807], [4.55, 7.909, 7.331], [4.515, 1.941, 10.038], [6.599, 3.22, 7.878], [0.977, 0.293, 7.793], [2.572, 4.368, 8.012], [8.16, 2.434, 11.691], [0.064, 10.422, 9.031], [0.489, 6.365, 11.326], [7.409, 8.937, 10.374], [10.41, 6.859, 5.189], [5.278, 8.198, 11.918], [3.802, 6.824, 6.366], [7.891, 2.304, 10.086], [9.294, 2.764, 6.255], [8.063, 4.806, 9.679], [5.089, 1.95, 5.983], [6.447, 7.718, 10.885], [2.89, 4.017, 9.548], [7.906, 3.385, 8.856], [2.005, 2.206, 11.286], [3.947, 0.714, 7.884], [4.795, 0.195, 12.541], [9.305, 6.053, 7.406], [10.471, 1.251, 9.92], [6.349, 5.993, 7.361], [0.271, 6.455, 9.72], [6.078, 0.768, 13.385], [7.565, 9.588, 8.855], [6.233, 4.165, 5.424], [0.362, 7.917, 11.999], [6.339, 5.727, 5.754], [6.504, 0.295, 8.629], [4.937, 0.642, 9.148], [1.185, 9.223, 11.499], [2.498, 0.951, 5.739], [7.126, 8.416, 7.836], [6.422, 2.822, 6.292], [9.533, 4.225, 5.529], [1.77, 5.759, 11.981], [5.651, 7.097, 9.624], [4.072, 3.671, 11.965], [4.534, 9.844, 10.042], [5.906, 7.376, 8.066], [1.146, 2.006, 22.676], [8.239, 7.092, 22.702], [6.616, 4.805, 16.378], [8.296, 6.0, 26.323], [6.142, -0.92, 21.409], [1.292, 7.254, 24.739], [3.086, 8.134, 23.068], [1.295, -0.72, 24.934], [3.044, 8.666, 25.223], [4.794, 7.254, 24.741], [2.857, 4.6, 20.71], [10.048, 4.85, 26.747], [3.044, 2.043, 26.694], [8.295, 4.528, 24.937], [10.045, 7.29, 26.696], [4.793, 2.004, 24.738], [6.54, 2.042, 26.693], [6.544, 7.292, 26.698], [3.046, -0.397, 26.747], [10.13, 3.704, 19.112], [2.964, 2.931, 23.144], [9.312, 5.392, 17.017], [3.045, 3.415, 25.223], [10.045, 8.665, 25.225], [2.983, 9.12, 14.952], [6.68, 5.962, 22.832], [10.045, 2.042, 26.692], [6.544, -0.397, 26.752], [1.295, 2.005, 24.738], [6.661, 8.654, 23.09], [9.975, 0.79, 22.738], [3.045, 4.852, 26.75], [1.221, 3.291, 21.152], [8.294, 7.254, 24.741], [4.796, -0.721, 24.933], [4.766, 7.57, 19.159], [3.77, 2.498, 20.509], [4.794, 4.529, 24.934], [6.572, 2.974, 23.095], [6.544, 8.665, 25.227], [5.291, 7.55, 21.138], [1.296, 6.0, 26.321], [4.742, 2.57, 22.42], [8.394, 8.486, 21.043], [8.294, 2.031, 22.565], [8.294, -0.722, 24.938], [4.251, 9.459, 19.724], [4.795, 0.75, 26.321], [9.122, 7.804, 18.3], [8.294, 0.75, 26.323], [4.794, 6.0, 26.323], [6.543, 4.853, 26.747], [3.638, 6.058, 19.52], [10.092, 4.523, 21.279], [10.046, 8.552, 23.086], [10.045, -0.397, 26.748], [1.296, 0.752, 26.321], [5.588, 1.675, 14.552], [10.048, 3.303, 23.078], [1.336, 7.202, 22.433], [6.543, 3.416, 25.222], [0.985, 8.47, 20.924], [10.046, 3.416, 25.222], [7.496, 0.494, 21.594], [4.742, 0.528, 21.849], [9.971, 5.992, 22.675], [4.684, 6.516, 22.741], [1.297, 4.53, 24.931], [-0.364, -0.736, 21.428], [3.041, 7.293, 26.693], [8.294, 2.004, 24.739], [3.27, 0.529, 20.382], [7.75, 0.097, 16.544], [4.736, 4.525, 21.696], [6.858, 8.019, 16.181], [7.928, 7.466, 19.414], [4.041, 7.786, 17.187], [9.787, 0.802, 19.854], [8.621, 3.304, 15.294], [1.079, 5.763, 20.588], [2.554, 2.557, 16.044], [2.366, 3.905, 18.496], [-0.116, 6.973, 14.096], [6.663, 2.291, 16.324], [6.685, 4.592, 20.509], [1.611, 6.93, 15.954], [10.195, 1.698, 17.311], [7.785, 2.3, 18.415], [0.739, 5.894, 18.232], [3.167, 7.605, 15.659], [4.746, 2.715, 17.657], [3.942, 5.868, 12.18], [6.727, 8.878, 19.389], [2.778, 5.71, 22.456], [6.567, 6.492, 18.752], [3.642, 2.537, 13.807], [9.265, 8.8, 15.073], [3.069, 2.562, 17.642], [6.802, 9.836, 13.991], [8.485, 3.26, 21.018], [7.681, 3.926, 12.129], [8.214, 4.889, 15.781], [2.596, 1.033, 18.414], [4.001, 6.601, 14.584], [1.651, 0.444, 21.472], [7.688, 9.299, 15.46], [9.445, 2.141, 18.742], [8.355, 5.98, 14.468]]}, "run_times": ["melt and quench of 2 cells with the learned potential PET-MAD, 64 runs (180 atoms): 3,535 to 6,091 s each on 4 vCPUs (AMD EPYC).", "r²SCAN relaxation, 128 runs (180 atoms): 208 to 1,401 s each on 16 vCPUs (AMD EPYC, Intel Xeon).", "HSE06 single point (180 atoms): 2,008 s on 16 vCPUs (AMD EPYC)."]}